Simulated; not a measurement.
{"formula": "Rb2BeMnS4", "space_group": "Fddd", "property": "electric field gradients and quadrupole couplings", "method": {"name": "r²SCAN+rVV10", "program": "dft", "known_error": "In our tests on 74 crystals, none a known magnet or with a U, 83 quadrupole couplings lay typically 10% from the measured ones, but small ones can be far off, and in four salts with nearly degenerate d orbitals Fe's Mössbauer splittings were mostly 1.6 to 3 times too large."}, "notes": ["The gradients are for atoms at rest. Vzz is the tensor's principal value of largest size. A coupling is the size of eQVzz/h, for the isotope's tabulated quadrupole moment Q (Stone, IAEA, INDC(NDS)-0833, 2021).", "The gradients are those of the magnetic state, whose order, uneven filling of the orbitals or slight distortion can give a site a gradient or an asymmetry that the structure's symmetry forbids. Where it makes a site's atoms differ, the largest is given. An NQR line leaves out the hyperfine field of that order, which would split it.", "The remaining notes are on the crystal's structure and ground state.", "Without a U, the gap in r²SCAN+rVV10 of a compound with moments on an open d shell can be several times too narrow.", "r²SCAN+rVV10 can choose the wrong magnetic order, or give one to a crystal that really has none."], "values": {"sites": {"Rb": {"Vzz_1e21_V_per_m2": 2.9, "asymmetry": 0.14, "isotope": "87Rb", "quadrupole_coupling_size_MHz": 9.37, "highest_NQR_line_MHz": 4.7}, "Be": {"Vzz_1e21_V_per_m2": 0.013, "asymmetry": 0.36, "isotope": "9Be", "quadrupole_coupling_size_MHz": 0.016, "highest_NQR_line_MHz": 0.008}, "Mn": {"Vzz_1e21_V_per_m2": 1.23, "asymmetry": 0.34, "Vzz_axis": "along a", "isotope": "55Mn", "quadrupole_coupling_size_MHz": 9.81, "highest_NQR_line_MHz": 2.88}, "S": {"Vzz_1e21_V_per_m2": 5.84, "asymmetry": 0.12, "isotope": "33S", "quadrupole_coupling_size_MHz": 9.8, "highest_NQR_line_MHz": 4.91}}}, "structure": {"origin_choice": 2, "cell": {"a": 5.614, "b": 12.581, "c": 23.128}, "sites": [["Rb", "16g", 0.125, 0.125, 0.3023], ["Be", "8a", 0.125, 0.125, 0.125], ["Mn", "8b", 0.125, 0.125, 0.625], ["S", "32h", 0.1142, 0.2844, 0.4246]], "relaxed_in": "r²SCAN+rVV10", "starting_structure": "a calculated one from the Alexandria database"}, "ground_state": {"method": "r²SCAN+rVV10", "program": "dft", "energy_above_hull_meV_per_atom": 68, "magnetic_order": "antiferromagnetic"}, "notes_on_the_results": {"notes": ["By Löwdin's projections, Mn's d orbitals hold 5.49 electrons, and dxy + dx²−y² − (dxz + dyz)/2 − dz² is +0.24, with z along the axis of Vzz. These counts move charge from anions to cations, so they compare only between sites with like neighbours, and to about 0.03 electron. A positive imbalance makes Vzz more positive, but uneven p orbitals, which aren't counted, often outweigh it."]}, "run_times": {"this_property": ["r²SCAN+rVV10 single point with electric field gradients (32 atoms, 60 k-points, spin-polarised): 3.8 min on 16 vCPUs (Intel Xeon).", "r²SCAN+rVV10 single point (32 atoms, 60 k-points, spin-polarised): 2.5 min on 16 vCPUs (Intel Xeon).", "Together these used 1.7 vCPU-hours."]}}